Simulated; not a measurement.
{"fragment": "CH4", "formula": "CH4", "face": "IrSi(011)", "about": "Part of a network of reactions for the thermal atomic layer deposition of IrSi on itself. The slab was cut from the crystal at rev-vdW-DF2's lattice (a = 5.556, b = 3.295, c = 6.265 Å), and is 7.4 Å thick, with its lowest 50% of atoms held and Si outermost. In rev-vdW-DF2 it had the lowest surface energy, by only 1 to 3%, of 38 endings of 9 low-index faces that aren't polar, each in its smallest cell, at chemical potentials midway between those of the film's equilibria with its two neighbouring solids. In rev-vdW-DF2's tests of this slab with Cl, CO and an adatom, a finer k-mesh than the energies' moved an energy of adsorption by up to 0.03 eV (1.6%), and more held layers by 0.07 eV (4.1%), where the percentages are of those energies' mean size.", "method": "Plane-wave PAW DFT. rev-vdW-DF2 made the structures and vibrations, from starts that learned potentials proposed, and r²SCAN+rVV10, optB88-vdW and RPBE are single points on those structures. optB88-vdW is close kin to rev-vdW-DF2, so their agreement shows little, and RPBE has no dispersion, so it binds large fragments too weakly. A star marks what is adsorbed. Each fragment is alone in its cell on a clean face, where a film that grows is crowded and rough. Energies are electronic, with no zero-point energy unless they say so. The slab is Ir48Si48, with its lowest 48 atoms held, in a cell of 1.57 nm² by 25 Å, with a dipole correction. Its k-mesh is 2×2 shifted for structures and 2×2 shifted for energies, which are extrapolated from a Gaussian smearing of 0.2 eV. Each energy had a search for lower electronic states. rev-vdW-DF2's also tested for a magnet, and the other methods have spin only where it found one. Free molecules and solids were relaxed in rev-vdW-DF2 too, in cells and meshes of their own, and each method has one cutoff for them and the slab. Atoms count as bonded within 1.22 times the sum of their covalent radii plus 0.1 Å, and hollows of different stacking aren't told apart. Wavenumbers are with the slab held still, so by the reduced mass the stretch of a bond to one of its atoms is too low, by up to about half where that atom is much the lighter.", "search": "The learned potential PET-MAD relaxed 32 starts, which were made by docking it at random sites. It then tried 16 changes to the lowest. Another learned potential relaxed 96 more starts. DFT relaxed 5 of the proposed structures.", "known_errors": ["Against 9 binding energies of H, O and small molecules on Ru, Rh and Ir, derived from measurements, the mean absolute error was 0.33 eV (29% of the mean size) in rev-vdW-DF2, 0.49 (43%) in r²SCAN+rVV10, 0.33 (29%) in optB88-vdW and 0.29 (25%) in RPBE. In rev-vdW-DF2, all of them were too strong. RPBE's error is mostly that of NH₃ and two alkanes, which it binds too weakly or not at all. In rev-vdW-DF2, 7 differences between them of over 0.2 eV (0.61 on average) were 25% off, and 100% had the right sign. So rev-vdW-DF2 missed our pass mark (0.2 eV and 25%, with differences under 50% off and 85% right in sign). Trends between faces are barely tested. No measured case had a halogen, a precursor or a large ligand, or was on Mo or a compound.", "A random 75 early fragments were searched again, about three times as hard and from another seed. In rev-vdW-DF2 that found a state over 0.1 eV lower (3% of a mean formation energy) in 6 of them, by at most 0.8 eV. The larger ones among them had had about 50 to 65 starts on PET-MAD, where later ones have 112."], "adsorption_energy_eV": {"reaction": "CH4(g) → CH4*", "rev-vdW-DF2": -0.15, "r²SCAN+rVV10": -0.19, "optB88-vdW": -0.19, "RPBE": 0.09, "range": "0.28 eV, 181% of their mean size (0.04 eV without RPBE)", "signs": "differ, but only by RPBE's"}, "desorption": {"about": "Whole, by detailed balance with an ideal gas, assuming that every collision sticks with no barrier, on 15 sites a nm². It may react sooner. The adsorbate's atoms vibrate harmonically on a rigid slab, with imaginary modes and those under 50 cm⁻¹ raised to that, which understates the entropy of what is loosely bound.", "°C": [200, 300, 400], "rev-vdW-DF2_zero_point_change_on_adsorbing_eV": 0.02, "free_energy_of_adsorption_at_10_Pa_eV": {"rev-vdW-DF2": [0.65, 0.8, 0.95], "r²SCAN+rVV10": [0.61, 0.76, 0.91], "optB88-vdW": [0.61, 0.76, 0.91]}, "log10_rate_constant_per_s": {"rev-vdW-DF2": [11.2, 11.3, 11.3], "r²SCAN+rVV10": [10.8, 11.0, 11.0], "optB88-vdW": [10.8, 11.0, 11.1], "range": [0.4, 0.3, 0.3]}, "unbound_at_this_structure_or_too_weakly_bound_for_a_rate_in": ["RPBE"]}, "in_rev-vdW-DF2": {"bonded": "no bond to the slab", "bonds_to_the_slab_Å": "none, and the nearest contact is 3.09 Å", "own_bonds_Å": {"C1–H2": 1.1, "C1–H3": 1.1, "C1–H4": 1.1, "C1–H5": 1.1}, "bader_charge_e": -0.02, "bader_charges_e": {"C1": -0.01, "H2": -0.0, "H3": -0.0, "H4": -0.0, "H5": -0.0}, "work_function_eV": {"clean": 4.95, "with_it": 4.92}, "largest_move_of_a_slab_atom_Å": 0.01, "wavenumbers_cm-1": "26i 38 58 71 79 103 1281 1283 1286 1498 1502 2926 3027 3045 3050", "structure_Å": "C1 0.00 0.00 2.97; H2 0.52 0.67 2.27; H3 0.71 -0.34 3.73; H4 -0.83 0.54 3.45; H5 -0.40 -0.86 2.41"}, "run_times": ["a search for a fragment's poses with the learned potential PET-MAD (101 atoms): 152 s on 16 vCPUs (AMD EPYC).", "relaxations with a learned potential, and not DFT (101 atoms): 12 s on one shared H100.", "rev-vdW-DF2 relaxation of a slab, 6 runs (96 to 101 atoms): 55 to 496 s each on 16 vCPUs (AMD EPYC, Intel Xeon).", "rev-vdW-DF2 single point on a slab, with a search for lower electronic states, 3 runs (96 to 101 atoms): 29 to 958 s each on 16 vCPUs (AMD EPYC, Intel Xeon).", "r²SCAN+rVV10 single point on a slab, with a search for lower electronic states, 2 runs (96 to 101 atoms): 116 to 137 s each on 16 vCPUs (AMD EPYC).", "optB88-vdW single point on a slab, with a search for lower electronic states, 2 runs (96 to 101 atoms): 31 to 71 s each on 16 vCPUs (AMD EPYC, Intel Xeon).", "RPBE single point on a slab, with a search for lower electronic states, 2 runs (96 to 101 atoms): 21 to 43 s each on 16 vCPUs (AMD EPYC).", "rev-vdW-DF2 force constants of an adsorbate by finite differences in the DFT code (101 atoms): 1,226 s on 16 vCPUs (Intel Xeon)."]}